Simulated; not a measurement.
{"formula": "C2H9N4O4P", "space_group": "Cc", "property": "band gap under pressure", "method": {"name": "r²SCAN+rVV10, from cells of slightly less and more volume with the shape and atoms relaxed, at 0 K", "program": "dft", "known_error": "In our tests of r²SCAN on nine mostly stiff crystals without moments, the gap's dE/d ln V was on average 1.0 eV from the measured one and its dE/dP 7 meV per GPa, though a soft crystal's error per GPa can be many times that."}, "notes": ["Its molecules, chains or layers are only weakly bound to one another, so the modulus, and any slope per GPa, is rough.", "The remaining notes are on the crystal's structure and ground state.", "In a crystal of molecules, the gap in r²SCAN+rVV10 was typically 35 to 45% narrower than by G₀W₀ in our tests."], "caution": "Some of these results are doubtful; see the notes after them.", "structure": {"cell": {"a": 6.632, "b": 6.621, "c": 16.067, "beta": 97.04}, "sites": [["C", "4a", 0, 0.0232, 0], ["C", "4a", 0.2398, 0.4412, 0.0889], ["H", "4a", 0.0565, 0.091, 0.6177], ["H", "4a", 0.067, 0.3374, 0.173], ["H", "4a", 0.2513, 0.0583, 0.9398], ["H", "4a", 0.2195, 0.4139, 0.4452], ["H", "4a", 0.3019, 0.0167, 0.5426], ["H", "4a", 0.3299, 0.2898, 0.2001], ["H", "4a", 0.3777, 0.4008, 0.7834], ["H", "4a", 0.4219, 0.3572, 0.3851], ["H", "4a", 0.454, 0.0412, 0.3193], ["P", "4a", 0.2643, 0.2226, 0.7717], ["O", "4a", 0.0531, 0.2616, 0.7953], ["O", "4a", 0.0974, 0.4934, 0.5394], ["O", "4a", 0.2776, 0.1422, 0.6851], ["O", "4a", 0.3781, 0.0772, 0.841], ["N", "4a", 0.1969, 0.0256, 0.9947], ["N", "4a", 0.2135, 0.349, 0.1607], ["N", "4a", 0.3679, 0.4196, 0.4358], ["N", "4a", 0.4405, 0.4579, 0.0732]], "relaxed_in": "r²SCAN+rVV10", "starting_structure": "a measured one from the Crystallography Open Database"}, "values": {"gap_slope_with_pressure_meV_per_GPa": -63.0, "gap_slope_with_log_volume_eV": 1.05, "least_direct_gap_slope_with_log_volume_eV": 0.75, "hydrostatic_bulk_modulus_GPa": 16.7}, "ground_state": {"method": "r²SCAN+rVV10", "program": "dft", "energy_above_hull_meV_per_atom": 85, "band_gap_eV": 5.43, "magnetic_order": "none"}, "notes_on_the_results": {"notes": ["With 2% less and more volume (steps of 0.02 in ln V), and the shape and atoms relaxed, the pressure changes by +0.37 and −0.30 GPa, which is a bulk modulus of 16.7 GPa. Each 1% of volume changes a by 0.13%, b by 0.43% and c by 0.39%, and the angles too.", "The r²SCAN+rVV10 gap changes by −23 meV when squeezed and by +19 meV when stretched, so dE/d ln V is 1.05 eV and dE/dP is −63.0 meV per GPa.", "The least direct gap changes by −15 meV when squeezed and by +15 meV when stretched, so its dE/d ln V is 0.75 eV and its dE/dP is −45.0 meV per GPa.", "A slope of under 1 eV in the volume is within the method's error, so even its sign is unsure.", "The remaining notes are on the crystal's structure and ground state.", "Its volume ends 6% smaller than in the measured structure from which it began. The calculation leaves out thermal and zero-point expansion."]}, "run_times": {"this_property": ["r²SCAN+rVV10 relaxation in a fixed cell, 9 runs (40 atoms, 120 k-points): from 22 s (1 step) to 90 s (8 steps) on 16 vCPUs, summing to 7.5 min.", "r²SCAN+rVV10 single point with band energies, 3 runs (40 atoms, 32 k-points): from 10 s (bands at 39 k-points) to 29 s (bands at 38 k-points) on 16 vCPUs, summing to 63 s.", "Together these used 2.3 vCPU-hours."]}}